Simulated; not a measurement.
{"formula": "CuAuSeS3", "space_group": "P2_1/m", "property": "elastic stiffness", "method": {"name": "r²SCAN, from the stresses under strains of about 1% with the atoms relaxed, at 0 K", "program": "dft", "known_error": "In our tests of r²SCAN on semiconductors and insulators without moments, the bulk modulus was typically 6% from the measured one (167 crystals), and the shear modulus 4%, mostly too high (57). The strained cells have tetrahedra with Blöchl's correction."}, "notes": ["The constants are the independent ones, in Voigt's notation, with x along a and y in the plane of a and b.", "The first three moduli are a polycrystal's, as Hill's means of Reuss's and Voigt's bounds, and they give the sound speeds and the Debye temperature. The hydrostatic bulk modulus is a single crystal's, in the limit of zero pressure. The minimum conductivity is Cahill's estimate of what vibrations alone would carry in the same solid fully disordered, at high temperature, and isn't the crystal's.", "An elastically stable crystal can still have unstable vibrations.", "The values leave out spin–orbit coupling.", "The remaining notes are on the crystal's structure and ground state.", "r²SCAN puts Cu's and Ag's filled d levels too high, so such a compound's gap is typically 0.6 to 1.1 eV too narrow, and can close."], "caution": "Some of these results are doubtful; see the notes after them.", "structure": {"cell": {"a": 4.467, "b": 7.074, "c": 7.73, "beta": 92.88}, "sites": [["Cu", "2e", 0.4449, 0.25, 0.3308], ["Au", "2a", 0, 0, 0], ["Se", "2e", 0.5637, 0.25, 0.6434], ["S", "2e", 0.6758, 0.25, 0.0745], ["S", "4f", 0.1239, 0.5052, 0.3034]], "relaxed_in": "r²SCAN", "starting_structure": "a calculated one from the Open Quantum Materials Database"}, "values": {"bulk_modulus_GPa": 43.3, "shear_modulus_GPa": 26.0, "young_modulus_GPa": 65.0, "poisson_ratio": 0.25, "elastically_stable": true, "elastic_constants_GPa": {"C11": 36.2, "C12": 28.9, "C13": 33.8, "C22": 104, "C23": 25.4, "C33": 147, "C44": 29.0, "C55": 28.2, "C66": 27.2, "C15": 2.9, "C25": 2.8, "C35": 19.9, "C46": 7.4}, "density_g_per_cm3": 5.93, "hydrostatic_bulk_modulus_GPa": 35.1, "bulk_modulus_bounds_GPa": [35.1, 51.5], "shear_modulus_bounds_GPa": [21.9, 30.1], "universal_anisotropy_index": 2.3, "bulk_over_shear_modulus": 1.66, "young_moduli_along_x_y_z_GPa": [23.0, 80.5, 105], "linear_compressibilities_along_x_y_z_per_TPa": [24.8, 2.55, 1.15], "longitudinal_sound_speed_km_per_s": 3.63, "transverse_sound_speed_km_per_s": 2.09, "mean_sound_speed_km_per_s": 2.33, "debye_temperature_K": 254, "minimum_lattice_thermal_conductivity_W_per_m_K": 0.58}, "ground_state": {"method": "r²SCAN", "program": "dft", "energy_above_hull_meV_per_atom": 40, "magnetic_order": "none"}, "notes_on_the_results": {"notes": ["The crystal is so anisotropic that its polycrystal's moduli are only a rough guide."]}, "run_times": {"this_property": ["r²SCAN relaxation in a fixed cell for the elastic constants, 8 runs (12 atoms, 1,350 k-points): from 46 s to 2.5 min (both of those: 7 steps) on 16 vCPUs, summing to 12 min."]}}